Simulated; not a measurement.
{"formula": "YAuBi2", "space_group": "I4/mmm", "property": "Bader charges", "method": {"name": "r²SCAN+rVV10, with Bader's analysis of the density", "program": "our DFT code", "known_error": "In our tests on over 100 crystals, our DFT code's and VASP's mean charges of an element differed by 0.01 e in the median, and by about 0.3 e at most, in perchlorates, where our DFT code's match a calculation with all the electrons."}, "notes": ["Sites are numbered by element in the order of the structure's list, and are given only where an element's atoms differ by 0.05 e or more.", "A Bader charge is not an oxidation state: in a salt it's usually smaller, and in an alloy it also counts how the atoms share the space.", "Our own script averages the atoms' charges, and gives any maximum of the density on a bond between two like atoms of a non-metal or metalloid to those atoms.", "Electrons between the atoms, as in an electride, count as an atom's unless the density has a maximum there.", "The values leave out spin–orbit coupling."], "structure": {"cell": {"a": 4.577, "c": 19.734}, "sites": [["Y", "4e", 0, 0, 0.1369], ["Au", "4d", 0, 0.5, 0.25], ["Bi", "4c", 0, 0.5, 0], ["Bi", "4e", 0, 0, 0.3466]], "relaxed_in": "r²SCAN+rVV10", "starting_structure": "a calculated one from the Alexandria database"}, "values": {"mean_charges_e": {"Y": 1.68, "Au": -0.85, "Bi": -0.42}, "charges_of_unlike_sites_e": {"Bi1": -0.53, "Bi2": -0.31}, "mean_basin_volumes_Å3": {"Y": 16.9, "Au": 23.9, "Bi": 31.3}}, "ground_state": {"method": "r²SCAN+rVV10", "program": "our DFT code", "energy_above_hull_meV_per_atom": 85, "magnetic_order": "none"}, "notes_on_the_results": {"notes": ["The remaining notes are on the crystal's structure and ground state.", "Another structure of this formula, one built by analogy in space group P4/nmm, lies 22 meV per atom below the crystal."]}, "run_times": {"this_property": ["Our DFT code, r²SCAN+rVV10 single point with Bader charges (8 atoms, 512 k-points): 44 s on 4 vCPUs (Intel Xeon)."]}}